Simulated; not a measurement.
{"formula": "K4P2O7", "space_group": "P6_3/mmc", "property": "surface energy and band edges", "of": {"face": "(1 0 -1 3)", "terminations": ["2 O, with KP (out of KPO) at 0.79 Å, K (out of K2O) at 1.33 Å, O at 1.52 Å, K at 1.67 Å, KO (out of K2O) at 1.95 Å, O (out of KPO) at 2.46 Å, 2 O at 2.92 Å, P at 3.12 Å and K at 3.45 Å beneath it as cut", "2 O, with KP (out of KPO) at 0.79 Å, K (out of K2O) at 1.33 Å, O at 1.52 Å, KO (out of K2O) at 1.94 Å, O (out of KPO) at 2.46 Å, 2 O at 2.92 Å, P at 3.12 Å and K at 3.45 Å beneath it as cut"]}, "method": {"name": "r²SCAN on a slab", "program": "dft"}, "notes": ["The cut isn't flat, but goes round some atoms.", "The cut breaks 32.4 K–O (2.59 to 3.42 Å) and 4.7 K–P (3.30 Å) bonds per nm², for the two new faces together.", "The slab's two sides differ, so its energy and stress are their means, and any pair of numbers is in the order of the terminations.", "The slab is bare and stoichiometric. A learned potential (PET-OMat) chose its cut.", "The remaining notes are on the crystal's structure and ground state.", "A real form can lie above another if it is made at high pressure or temperature. DFT can also misrank two forms, as r²SCAN puts rutile above anatase, and hcp Co above bcc.", "The gap in r²SCAN is typically 20 to 30% too narrow, by our tests."], "caution": "Some of these results are doubtful; see the notes after them.", "structure": {"cell": {"a": 5.917, "c": 14.882}, "sites": [["K", "2a", 0, 0, 0], ["K", "2b", 0, 0, 0.25], ["K", "4f", "1/3", "2/3", 0.5794], ["P", "4f", "1/3", "2/3", 0.1421], ["O", "2c", "1/3", "2/3", 0.25], ["O", "12k", 0.1909, 0.3818, 0.1136]], "relaxed_in": "r²SCAN", "starting_structure": "a measured one from the Crystallography Open Database", "slab": {"atoms": 130, "thickness_A": 17.8, "surface_cell": {"a": 5.92, "b": 21.6, "gamma": 82.1}}}, "values": {"mean_surface_energy_J_per_m2": null, "ionisation_energy_eV": null, "electron_affinity_eV": null}, "ground_state": {"method": "r²SCAN", "program": "dft", "energy_above_hull_meV_per_atom": 23, "magnetic_order": "none"}, "notes_on_the_results": {"notes": ["As cut, the slab has an electric field inside, from a polar cut or from charge that passes between its sides, and it wasn't relaxed. Another termination of this face needn't have one. Such a field tilts a slab's levels, and makes its energy depend on its thickness. So its figures are unreliable, and none is given as a value.", "The remaining notes are on the crystal's structure and ground state.", "The crystal lies 23 meV per atom above another structure of this formula, one built by analogy with a form of K₃LiP₂O₇, in space group C2."], "on_the_method": {"known_error": "None applies, since it gives no value."}}, "run_times": {"this_property": ["The learned potential PET-OMat, first guess at the structure, which DFT may not use (26 atoms): 8 s on 4 vCPUs (AMD EPYC).", "The learned potential PET-OMat, screening and relaxations of candidate slabs, 6 runs: from 11 s (at most 128 atoms) to 21 min (at most 128 atoms, 9 faces) on 16 vCPUs (AMD EPYC), summing to 55 min.", "r²SCAN relaxation in a fixed cell, 5 runs (cell with vacuum): from 33 s (52 atoms, 6 k-points, 4 steps) to 3.8 min (130 atoms, 2 k-points, 17 steps) on 16 vCPUs (AMD EPYC), summing to 7.0 min.", "r²SCAN single point, 16 runs: from 28 s (52 atoms, 8 k-points, cell with vacuum) to 16 min (182 atoms, 18 k-points, cell with vacuum) on 16 vCPUs (AMD EPYC), summing to 64 min.", "r²SCAN single point, 5 runs: from 21 s (26 atoms, 40 k-points) to 38 s (52 atoms, 3 k-points, cell with vacuum) on 4 vCPUs (AMD EPYC), summing to 2.5 min.", "r²SCAN single point with band energies, 2 runs (78 atoms, 8 k-points, bands at 18 k-points, cell with vacuum): 60 s to 1.8 min each on 16 vCPUs (AMD EPYC).", "r²SCAN single point with band energies (26 atoms, 32 k-points, bands at 1 k-point): 16 s on 4 vCPUs (AMD EPYC).", "HSE06 single point, 3 runs: from 15 s (26 atoms, 32 k-points) to 73 s (52 atoms, 3 k-points, cell with vacuum) on 16 vCPUs (AMD EPYC), summing to 2.3 min.", "Together these used 35 vCPU-hours.", "These runs were for 6 cuts of its faces together."]}}